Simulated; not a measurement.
{"material": "amorphous Sm₀.₈Zr₀.₂O₁.₁₆N₀.₂₉ on 4H-SiC", "family": "amorphous insulators on GaN and silicon carbide", "design": {"channel": "4H-SiC", "host": "Sm", "guest": "Zr", "share": 0.2, "nitrogen": 0.2}, "what": "one periodic stack of partly crystallised Sm₀.₈Zr₀.₂O₁.₁₆N₀.₂₉ and 4H-SiC(0001), with two interfaces", "formula": "Sm28Zr7C120H24N12O50Si120", "method": "Quenched from the melt with the learned potential PET-MAD, and partly relaxed in r²SCAN (our DFT code) with the channel's inner planes held. The barriers use this stack's line-up, HSE06 edges for the channel, and dielectric-dependent PBE0 edges for the vibrating glass. The channel is two mirrored halves, whose backs are capped with hydrogen and face each other across a gap.", "check_against_measurements": {"summary": "Barriers for holes were compared with 18 photoemission values from three groups, mostly of simple oxides on GaN. A change of insulator within one group's values was 0.63 eV off, against 1.03 eV for predicting no change, but among the metal oxides alone it was hardly better than predicting no change. Barriers for electrons failed the same check (1.6 eV off, no better than no change), and oxynitrides, the interface's own dipole and the other properties are unchecked.", "properties": {"barrier for holes": {"bar": "missed, with an error in a change of 0.63 eV, where 0.5 was allowed and predicting no change gives 1.03", "least_change_taken_as_resolved": "0.65 eV"}}, "failed": {"barrier for electrons": "an error in a change of 1.63 eV, against a bar of 0.50 and 1.60 for predicting no change"}}, "known_limit": "Against 12 measured cases on GaN and SiC, ten of this method's conduction edges were within about 0.8 eV, as often high as low. MgO's was about 3 eV too low, and that of an oxide of Al and Ti 1.5 eV too high. So a change in the barrier for electrons between insulators was no better than predicting none. Where our DFT code holds a lanthanide's 4f shell in the core, it uses pslibrary's PAW files with an added f projector. That projector was set by agreement with VASP, so a repeat in VASP isn't wholly independent.", "caveats": ["The learned potential treated Sm as Y. DFT has Sm with its 4f shell in the core, so the edges leave out any 4f levels.", "By our own rule, a cell is partly crystallised if its cations' strongest Bragg peak is over half a perfect crystal's. Glassy ones have 0.15 to 0.4 of it, and some lie between.", "The hybrid's gaps of these glasses can miss those of real films by about 2 eV either way. Silica's is 9.9 eV against a measured 8.9 (Afanas'ev and Stesmans, 2000), and MgO's barriers on GaN are 2.3 eV for holes and 0.1 for electrons, against a measured 1.2 and 2.8 (Supardan and colleagues, 2019)."], "quench_ps": 13.8, "partly_crystallised": true, "strongest_bragg_peak_of_the_cations": 0.54, "barriers_ev": {"electrons": 0.557, "holes": 0.376}, "r2scan_gap_at_one_k_point_ev": 1.159, "largest_force_left_ev_angstrom": 0.125, "structure_from_learned_potential": {"lattice_angstrom": [[9.228, 5.328, 0.0], [-9.228, 5.328, 0.0], [0.0, 0.0, 44.993]], "sites_fractional": [["Si", 0.0031, 0.5008, 0.6079], ["Si", 0.1666, 0.8329, 0.6122], ["Si", 0.0003, 0.0009, 0.6095], ["Si", 0.1663, 0.3334, 0.6056], ["Si", 0.3319, 0.6642, 0.6097], ["Si", 0.3325, 0.1692, 0.6088], ["Si", 0.5036, 0.5018, 0.608], ["Si", 0.6647, 0.8393, 0.6096], ["Si", 0.4951, 0.9999, 0.6105], ["Si", 0.661, 0.3247, 0.6079], ["Si", 0.8316, 0.6716, 0.6097], ["Si", 0.8337, 0.1671, 0.6098], ["C", 0.1678, 0.6681, 0.5952], ["C", 0.3308, 0.0006, 0.5958], ["C", 0.1654, 0.1659, 0.5945], ["C", 0.3351, 0.5002, 0.5946], ["C", 0.4959, 0.8337, 0.5957], ["C", 0.4997, 0.3335, 0.5943], ["C", 0.6663, 0.6711, 0.5948], ["C", 0.8345, 0.0018, 0.5954], ["C", 0.665, 0.162, 0.5946], ["C", 0.8312, 0.4992, 0.5963], ["C", 0.001, 0.8341, 0.5956], ["C", 0.9993, 0.3329, 0.5944], ["Si", 0.1672, 0.6678, 0.5535], ["Si", 0.3326, 0.9996, 0.5538], ["Si", 0.1662, 0.1661, 0.5527], ["Si", 0.3336, 0.5002, 0.5527], ["Si", 0.499, 0.8337, 0.5537], ["Si", 0.5, 0.3331, 0.5528], ["Si", 0.667, 0.6679, 0.5532], ["Si", 0.8334, 0.0, 0.5535], ["Si", 0.666, 0.1652, 0.5532], ["Si", 0.8329, 0.5002, 0.5536], ["Si", 0.0004, 0.8335, 0.5537], ["Si", 0.9997, 0.3329, 0.5526], ["C", 0.1667, 0.5, 0.5392], ["C", 0.3333, 0.8333, 0.5392], ["C", 0.1667, 1.0, 0.5392], ["C", 0.3333, 0.3333, 0.5392], ["C", 0.5, 0.6667, 0.5392], ["C", 0.5, 0.1667, 0.5392], ["C", 0.6667, 0.5, 0.5392], ["C", 0.8333, 0.8333, 0.5392], ["C", 0.6667, 1.0, 0.5392], ["C", 0.8333, 0.3333, 0.5392], ["C", 0.0, 0.6667, 0.5392], ["C", 0.0, 0.1667, 0.5392], ["Si", 0.1667, 0.5, 0.4972], ["Si", 0.3333, 0.8333, 0.4972], ["Si", 0.1667, 1.0, 0.4972], ["Si", 0.3333, 0.3333, 0.4972], ["Si", 0.5, 0.6667, 0.4972], ["Si", 0.5, 0.1667, 0.4972], ["Si", 0.6667, 0.5, 0.4972], ["Si", 0.8333, 0.8333, 0.4972], ["Si", 0.6667, 1.0, 0.4972], ["Si", 0.8333, 0.3333, 0.4972], ["Si", 0.0, 0.6667, 0.4972], ["Si", 0.0, 0.1667, 0.4972], ["C", 0.1667, 0.6667, 0.4831], ["C", 0.3333, 0.0, 0.4831], ["C", 0.1667, 0.1667, 0.4831], ["C", 0.3333, 0.5, 0.4831], ["C", 0.5, 0.8333, 0.4831], ["C", 0.5, 0.3333, 0.4831], ["C", 0.6667, 0.6667, 0.4831], ["C", 0.8333, 0.0, 0.4831], ["C", 0.6667, 0.1667, 0.4831], ["C", 0.8333, 0.5, 0.4831], ["C", 0.0, 0.8333, 0.4831], ["C", 0.0, 0.3333, 0.4831], ["Si", 0.1667, 0.6667, 0.4412], ["Si", 0.3333, 0.0, 0.4412], ["Si", 0.1667, 0.1667, 0.4412], ["Si", 0.3333, 0.5, 0.4412], ["Si", 0.5, 0.8333, 0.4412], ["Si", 0.5, 0.3333, 0.4412], ["Si", 0.6667, 0.6667, 0.4412], ["Si", 0.8333, 0.0, 0.4412], ["Si", 0.6667, 0.1667, 0.4412], ["Si", 0.8333, 0.5, 0.4412], ["Si", 0.0, 0.8333, 0.4412], ["Si", 0.0, 0.3333, 0.4412], ["C", 1.0, 0.5, 0.4273], ["C", 0.1667, 0.8333, 0.4273], ["C", 0.0, 0.0, 0.4273], ["C", 0.1667, 0.3333, 0.4273], ["C", 0.3333, 0.6667, 0.4273], ["C", 0.3333, 0.1667, 0.4273], ["C", 0.5, 0.5, 0.4273], ["C", 0.6667, 0.8333, 0.4273], ["C", 0.5, 1.0, 0.4273], ["C", 0.6667, 0.3333, 0.4273], ["C", 0.8333, 0.6667, 0.4273], ["C", 0.8333, 0.1667, 0.4273], ["Si", 1.0, 0.5, 0.3852], ["Si", 0.1667, 0.8333, 0.3852], ["Si", 0.0, 0.0, 0.3852], ["Si", 0.1667, 0.3333, 0.3852], ["Si", 0.3333, 0.6667, 0.3852], ["Si", 0.3333, 0.1667, 0.3852], ["Si", 0.5, 0.5, 0.3852], ["Si", 0.6667, 0.8333, 0.3852], ["Si", 0.5, 1.0, 0.3852], ["Si", 0.6667, 0.3333, 0.3852], ["Si", 0.8333, 0.6667, 0.3852], ["Si", 0.8333, 0.1667, 0.3852], ["C", 0.1667, 0.6667, 0.3712], ["C", 0.3333, 0.0, 0.3712], ["C", 0.1667, 0.1667, 0.3712], ["C", 0.3333, 0.5, 0.3712], ["C", 0.5, 0.8333, 0.3712], ["C", 0.5, 0.3333, 0.3712], ["C", 0.6667, 0.6667, 0.3712], ["C", 0.8333, 0.0, 0.3712], ["C", 0.6667, 0.1667, 0.3712], ["C", 0.8333, 0.5, 0.3712], ["C", 0.0, 0.8333, 0.3712], ["C", 0.0, 0.3333, 0.3712], ["H", 0.1667, 0.6667, 0.3474], ["H", 0.3333, 0.0, 0.3474], ["H", 0.1667, 0.1667, 0.3474], ["H", 0.3333, 0.5, 0.3474], ["H", 0.5, 0.8333, 0.3474], ["H", 0.5, 0.3333, 0.3474], ["H", 0.6667, 0.6667, 0.3474], ["H", 0.8333, 0.0, 0.3474], ["H", 0.6667, 0.1667, 0.3474], ["H", 0.8333, 0.5, 0.3474], ["H", 0.0, 0.8333, 0.3474], ["H", 0.0, 0.3333, 0.3474], ["Si", 0.0039, 0.5043, 0.9985], ["Si", 0.169, 0.8358, 0.9991], ["Si", 0.0079, 0.0025, 0.9991], ["Si", 0.1761, 0.3377, 0.9996], ["Si", 0.3358, 0.6721, 0.9997], ["Si", 0.3365, 0.169, 0.0028], ["Si", 0.5051, 0.5055, 0.0003], ["Si", 0.6676, 0.8352, 0.9982], ["Si", 0.5023, 0.0055, 0.0002], ["Si", 0.6682, 0.338, 0.0006], ["Si", 0.835, 0.668, 0.9981], ["Si", 0.841, 0.1717, 0.9956], ["C", 0.1688, 0.6694, 0.014], ["C", 0.3354, 0.0018, 0.0149], ["C", 0.1691, 0.1693, 0.0147], ["C", 0.3382, 0.5053, 0.014], ["C", 0.5036, 0.8381, 0.0137], ["C", 0.5026, 0.3378, 0.0149], ["C", 0.6707, 0.6715, 0.0138], ["C", 0.8371, 0.0029, 0.0116], ["C", 0.6728, 0.1712, 0.0128], ["C", 0.8361, 0.503, 0.0136], ["C", 0.0012, 0.834, 0.0133], ["C", 0.0051, 0.3356, 0.0125], ["Si", 0.1668, 0.6669, 0.0556], ["Si", 0.3335, 0.0001, 0.0563], ["Si", 0.1669, 0.1669, 0.0563], ["Si", 0.3339, 0.501, 0.0558], ["Si", 0.5008, 0.8341, 0.0556], ["Si", 0.5002, 0.3338, 0.0564], ["Si", 0.6677, 0.668, 0.0556], ["Si", 0.8339, 0.0007, 0.0547], ["Si", 0.6686, 0.1675, 0.0552], ["Si", 0.8342, 0.5008, 0.0555], ["Si", 0.9997, 0.833, 0.0553], ["Si", 0.0005, 0.3333, 0.0549], ["C", 0.1667, 0.5, 0.0698], ["C", 0.3333, 0.8333, 0.0698], ["C", 0.1667, 1.0, 0.0698], ["C", 0.3333, 0.3333, 0.0698], ["C", 0.5, 0.6667, 0.0698], ["C", 0.5, 0.1667, 0.0698], ["C", 0.6667, 0.5, 0.0698], ["C", 0.8333, 0.8333, 0.0698], ["C", 0.6667, 1.0, 0.0698], ["C", 0.8333, 0.3333, 0.0698], ["C", 0.0, 0.6667, 0.0698], ["C", 0.0, 0.1667, 0.0698], ["Si", 0.1667, 0.5, 0.1119], ["Si", 0.3333, 0.8333, 0.1119], ["Si", 0.1667, 1.0, 0.1119], ["Si", 0.3333, 0.3333, 0.1119], ["Si", 0.5, 0.6667, 0.1119], ["Si", 0.5, 0.1667, 0.1119], ["Si", 0.6667, 0.5, 0.1119], ["Si", 0.8333, 0.8333, 0.1119], ["Si", 0.6667, 1.0, 0.1119], ["Si", 0.8333, 0.3333, 0.1119], ["Si", 0.0, 0.6667, 0.1119], ["Si", 0.0, 0.1667, 0.1119], ["C", 0.1667, 0.6667, 0.1259], ["C", 0.3333, 0.0, 0.1259], ["C", 0.1667, 0.1667, 0.1259], ["C", 0.3333, 0.5, 0.1259], ["C", 0.5, 0.8333, 0.1259], ["C", 0.5, 0.3333, 0.1259], ["C", 0.6667, 0.6667, 0.1259], ["C", 0.8333, 0.0, 0.1259], ["C", 0.6667, 0.1667, 0.1259], ["C", 0.8333, 0.5, 0.1259], ["C", 0.0, 0.8333, 0.1259], ["C", 0.0, 0.3333, 0.1259], ["Si", 0.1667, 0.6667, 0.1679], ["Si", 0.3333, 0.0, 0.1679], ["Si", 0.1667, 0.1667, 0.1679], ["Si", 0.3333, 0.5, 0.1679], ["Si", 0.5, 0.8333, 0.1679], ["Si", 0.5, 0.3333, 0.1679], ["Si", 0.6667, 0.6667, 0.1679], ["Si", 0.8333, 0.0, 0.1679], ["Si", 0.6667, 0.1667, 0.1679], ["Si", 0.8333, 0.5, 0.1679], ["Si", 0.0, 0.8333, 0.1679], ["Si", 0.0, 0.3333, 0.1679], ["C", 1.0, 0.5, 0.1818], ["C", 0.1667, 0.8333, 0.1818], ["C", 0.0, 0.0, 0.1818], ["C", 0.1667, 0.3333, 0.1818], ["C", 0.3333, 0.6667, 0.1818], ["C", 0.3333, 0.1667, 0.1818], ["C", 0.5, 0.5, 0.1818], ["C", 0.6667, 0.8333, 0.1818], ["C", 0.5, 1.0, 0.1818], ["C", 0.6667, 0.3333, 0.1818], ["C", 0.8333, 0.6667, 0.1818], ["C", 0.8333, 0.1667, 0.1818], ["Si", 1.0, 0.5, 0.2238], ["Si", 0.1667, 0.8333, 0.2238], ["Si", 0.0, 0.0, 0.2238], ["Si", 0.1667, 0.3333, 0.2238], ["Si", 0.3333, 0.6667, 0.2238], ["Si", 0.3333, 0.1667, 0.2238], ["Si", 0.5, 0.5, 0.2238], ["Si", 0.6667, 0.8333, 0.2238], ["Si", 0.5, 1.0, 0.2238], ["Si", 0.6667, 0.3333, 0.2238], ["Si", 0.8333, 0.6667, 0.2238], ["Si", 0.8333, 0.1667, 0.2238], ["C", 0.1667, 0.6667, 0.2379], ["C", 0.3333, 0.0, 0.2379], ["C", 0.1667, 0.1667, 0.2379], ["C", 0.3333, 0.5, 0.2379], ["C", 0.5, 0.8333, 0.2379], ["C", 0.5, 0.3333, 0.2379], ["C", 0.6667, 0.6667, 0.2379], ["C", 0.8333, 0.0, 0.2379], ["C", 0.6667, 0.1667, 0.2379], ["C", 0.8333, 0.5, 0.2379], ["C", 0.0, 0.8333, 0.2379], ["C", 0.0, 0.3333, 0.2379], ["H", 0.1667, 0.6667, 0.2616], ["H", 0.3333, 0.0, 0.2616], ["H", 0.1667, 0.1667, 0.2616], ["H", 0.3333, 0.5, 0.2616], ["H", 0.5, 0.8333, 0.2616], ["H", 0.5, 0.3333, 0.2616], ["H", 0.6667, 0.6667, 0.2616], ["H", 0.8333, 0.0, 0.2616], ["H", 0.6667, 0.1667, 0.2616], ["H", 0.8333, 0.5, 0.2616], ["H", 0.0, 0.8333, 0.2616], ["H", 0.0, 0.3333, 0.2616], ["O", 0.8342, 0.8058, 0.7024], ["O", 0.4887, 0.3016, 0.7776], ["Sm", 0.6707, 0.5421, 0.7941], ["Sm", 0.8945, 0.4527, 0.7403], ["O", 0.0723, 0.1808, 0.9121], ["O", 0.4971, 0.0153, 0.9642], ["Sm", 0.2469, 0.1699, 0.9355], ["O", 0.3067, 0.7151, 0.7115], ["O", 0.6583, 0.852, 0.6452], ["O", 0.0302, 0.0134, 0.963], ["O", 0.549, 1.0, 0.9067], ["O", 0.8094, 0.9782, 0.8852], ["O", 0.6517, 0.3037, 0.6441], ["O", 0.6523, 0.342, 0.9645], ["Sm", 0.4848, 0.6489, 0.9322], ["Sm", 0.0542, 0.373, 0.9348], ["Sm", 0.857, 0.9873, 0.9338], ["O", 0.4929, 0.8247, 0.7559], ["O", 0.4869, 0.5864, 0.7849], ["O", 0.0663, 0.6725, 0.7561], ["O", 0.8901, 0.4514, 0.7927], ["Sm", 0.0559, 0.995, 0.8026], ["Sm", 0.6641, 0.1855, 0.9343], ["O", 0.675, 0.5318, 0.8429], ["Zr", 0.9977, 0.8457, 0.6718], ["O", 0.3443, 0.6817, 0.9637], ["Sm", 0.0029, 0.176, 0.8661], ["O", 0.0084, 0.4951, 0.6439], ["N", 0.1643, 0.8289, 0.6501], ["Sm", 0.4751, 0.7922, 0.8056], ["Sm", 0.3144, 0.3633, 0.6718], ["O", 0.2635, 0.0041, 0.9076], ["N", 0.3775, 0.1691, 0.8413], ["Sm", 0.6269, 0.9979, 0.8638], ["N", 0.9022, 0.7495, 0.7969], ["Sm", 0.7895, 0.7724, 0.8598], ["O", 0.0071, 0.5039, 0.9629], ["O", 0.0107, 0.005, 0.6459], ["Sm", 0.2382, 0.6114, 0.862], ["O", 0.2423, 0.6069, 0.8089], ["Sm", 0.4769, 0.3811, 0.8674], ["N", 0.7439, 0.3969, 0.9036], ["Sm", 0.2694, 0.4154, 0.8051], ["Sm", 0.0954, 0.2095, 0.7304], ["N", 0.8477, 0.1744, 0.9565], ["O", 0.6517, 0.832, 0.8351], ["Sm", 0.3826, 0.5894, 0.7392], ["O", 0.8456, 0.2039, 0.745], ["O", 0.4491, 0.3645, 0.9153], ["Sm", 0.8251, 0.4886, 0.6666], ["O", 0.3198, 0.4482, 0.8527], ["O", 0.8349, 0.1752, 0.6455], ["Sm", 0.6696, 0.1433, 0.6754], ["Sm", 0.5218, 0.328, 0.729], ["O", 0.391, 0.8642, 0.8463], ["N", 0.2361, 0.9319, 0.7918], ["O", 0.0478, 0.2095, 0.814], ["O", 0.8218, 0.6543, 0.962], ["O", 0.6741, 0.6618, 0.9048], ["O", 0.3348, 0.6805, 0.9049], ["Sm", 0.2299, 0.948, 0.8617], ["O", 0.1611, 0.4177, 0.6941], ["O", 0.0247, 0.9626, 0.8518], ["Zr", 0.6288, 0.0408, 0.7493], ["O", 0.1799, 0.846, 0.9639], ["N", 0.8241, 0.6792, 0.6477], ["O", 0.3227, 0.6414, 0.6456], ["N", 0.6051, 0.0733, 0.7923], ["O", 0.3298, 0.1842, 0.6446], ["O", 0.7175, 0.3387, 0.7033], ["Zr", 0.6776, 0.5027, 0.9325], ["O", 0.002, 0.0127, 0.7562], ["Zr", 0.8762, 0.4313, 0.8684], ["O", 0.5082, 0.5039, 0.6441], ["Sm", 0.2732, 0.8573, 0.7432], ["O", 0.491, 0.5259, 0.7065], ["Sm", 0.8551, 0.2364, 0.8024], ["O", 0.6626, 0.8308, 0.9613], ["O", 0.2043, 0.3923, 0.7577], ["O", 0.7428, 0.5369, 0.7466], ["Sm", 0.9296, 0.783, 0.7442], ["Sm", 0.6433, 0.6922, 0.6746], ["O", 0.1975, 0.3376, 0.9635], ["Zr", 0.1733, 0.604, 0.6788], ["N", 0.0392, 0.6437, 0.851], ["Sm", 0.3258, 0.0408, 0.6809], ["O", 0.0457, 0.4128, 0.8854], ["O", 0.5158, 0.5114, 0.9643], ["N", 0.2971, 0.2164, 0.707], ["N", 0.4952, 0.0648, 0.7198], ["Sm", 0.3341, 0.861, 0.9318], ["O", 0.1342, 0.8939, 0.7102], ["Zr", 0.4319, 0.119, 0.8025], ["Zr", 0.0442, 0.6706, 0.8043], ["O", 0.9936, 0.5888, 0.699], ["O", 0.4887, 0.0106, 0.647], ["N", 0.8131, 0.2268, 0.8501]]}, "structure_after_r2scan": {"lattice_angstrom": [[9.228, 5.328, 0.0], [-9.228, 5.328, 0.0], [0.0, 0.0, 44.993]], "sites_fractional": [["Si", 0.999, 0.5006, 0.6078], ["Si", 0.163, 0.8298, 0.6119], ["Si", 0.9976, 0.0001, 0.6095], ["Si", 0.1643, 0.3332, 0.5997], ["Si", 0.33, 0.6632, 0.6097], ["Si", 0.3326, 0.1684, 0.6088], ["Si", 0.5029, 0.4985, 0.6083], ["Si", 0.6635, 0.8411, 0.6096], ["Si", 0.494, 0.9968, 0.6106], ["Si", 0.6574, 0.319, 0.6079], ["Si", 0.8273, 0.6719, 0.6096], ["Si", 0.8349, 0.1663, 0.609], ["C", 0.1656, 0.6663, 0.5952], ["C", 0.3292, 0.9991, 0.5961], ["C", 0.164, 0.1655, 0.5945], ["C", 0.3342, 0.4989, 0.5947], ["C", 0.4938, 0.8314, 0.5955], ["C", 0.4985, 0.3316, 0.5941], ["C", 0.6625, 0.6705, 0.595], ["C", 0.8339, 0.0009, 0.595], ["C", 0.6647, 0.1589, 0.5945], ["C", 0.8274, 0.4979, 0.5965], ["C", 0.999, 0.8338, 0.5957], ["C", 0.9981, 0.3342, 0.5938], ["Si", 0.167, 0.668, 0.5535], ["Si", 0.3328, 0.9993, 0.554], ["Si", 0.166, 0.1655, 0.5521], ["Si", 0.3343, 0.5006, 0.5521], ["Si", 0.4985, 0.8334, 0.5536], ["Si", 0.5003, 0.3328, 0.5528], ["Si", 0.6664, 0.6677, 0.5533], ["Si", 0.8328, 0.9993, 0.5533], ["Si", 0.6657, 0.1641, 0.5531], ["Si", 0.832, 0.5002, 0.5538], ["Si", 0.9997, 0.8331, 0.5538], ["Si", 0.9989, 0.3333, 0.5517], ["C", 0.1667, 0.5, 0.5392], ["C", 0.3333, 0.8333, 0.5392], ["C", 0.1667, 1.0, 0.5392], ["C", 0.3333, 0.3333, 0.5392], ["C", 0.5, 0.6667, 0.5392], ["C", 0.5, 0.1667, 0.5392], ["C", 0.6667, 0.5, 0.5392], ["C", 0.8333, 0.8333, 0.5392], ["C", 0.6667, 1.0, 0.5392], ["C", 0.8333, 0.3333, 0.5392], ["C", 0.0, 0.6667, 0.5392], ["C", 0.0, 0.1667, 0.5392], ["Si", 0.1667, 0.5, 0.4972], ["Si", 0.3333, 0.8333, 0.4972], ["Si", 0.1667, 1.0, 0.4972], ["Si", 0.3333, 0.3333, 0.4972], ["Si", 0.5, 0.6667, 0.4972], ["Si", 0.5, 0.1667, 0.4972], ["Si", 0.6667, 0.5, 0.4972], ["Si", 0.8333, 0.8333, 0.4972], ["Si", 0.6667, 1.0, 0.4972], ["Si", 0.8333, 0.3333, 0.4972], ["Si", 0.0, 0.6667, 0.4972], ["Si", 0.0, 0.1667, 0.4972], ["C", 0.1667, 0.6667, 0.4831], ["C", 0.3333, 0.0, 0.4831], ["C", 0.1667, 0.1667, 0.4831], ["C", 0.3333, 0.5, 0.4831], ["C", 0.5, 0.8333, 0.4831], ["C", 0.5, 0.3333, 0.4831], ["C", 0.6667, 0.6667, 0.4831], ["C", 0.8333, 0.0, 0.4831], ["C", 0.6667, 0.1667, 0.4831], ["C", 0.8333, 0.5, 0.4831], ["C", 0.0, 0.8333, 0.4831], ["C", 0.0, 0.3333, 0.4831], ["Si", 0.1667, 0.6667, 0.4412], ["Si", 0.3333, 0.0, 0.4412], ["Si", 0.1667, 0.1667, 0.4412], ["Si", 0.3333, 0.5, 0.4412], ["Si", 0.5, 0.8333, 0.4412], ["Si", 0.5, 0.3333, 0.4412], ["Si", 0.6667, 0.6667, 0.4412], ["Si", 0.8333, 0.0, 0.4412], ["Si", 0.6667, 0.1667, 0.4412], ["Si", 0.8333, 0.5, 0.4412], ["Si", 0.0, 0.8333, 0.4412], ["Si", 0.0, 0.3333, 0.4412], ["C", 1.0, 0.5, 0.4273], ["C", 0.1667, 0.8333, 0.4273], ["C", 0.0, 0.0, 0.4273], ["C", 0.1667, 0.3333, 0.4273], ["C", 0.3333, 0.6667, 0.4273], ["C", 0.3333, 0.1667, 0.4273], ["C", 0.5, 0.5, 0.4273], ["C", 0.6667, 0.8333, 0.4273], ["C", 0.5, 1.0, 0.4273], ["C", 0.6667, 0.3333, 0.4273], ["C", 0.8333, 0.6667, 0.4273], ["C", 0.8333, 0.1667, 0.4273], ["Si", 1.0, 0.5, 0.3852], ["Si", 0.1667, 0.8333, 0.3852], ["Si", 0.0, 0.0, 0.3852], ["Si", 0.1667, 0.3333, 0.3852], ["Si", 0.3333, 0.6667, 0.3852], ["Si", 0.3333, 0.1667, 0.3852], ["Si", 0.5, 0.5, 0.3852], ["Si", 0.6667, 0.8333, 0.3852], ["Si", 0.5, 1.0, 0.3852], ["Si", 0.6667, 0.3333, 0.3852], ["Si", 0.8333, 0.6667, 0.3852], ["Si", 0.8333, 0.1667, 0.3852], ["C", 0.1667, 0.6667, 0.3712], ["C", 0.3333, 0.0, 0.3712], ["C", 0.1667, 0.1667, 0.3712], ["C", 0.3333, 0.5, 0.3712], ["C", 0.5, 0.8333, 0.3712], ["C", 0.5, 0.3333, 0.3712], ["C", 0.6667, 0.6667, 0.3712], ["C", 0.8333, 0.0, 0.3712], ["C", 0.6667, 0.1667, 0.3712], ["C", 0.8333, 0.5, 0.3712], ["C", 0.0, 0.8333, 0.3712], ["C", 0.0, 0.3333, 0.3712], ["H", 0.1667, 0.6667, 0.3474], ["H", 0.3333, 0.0, 0.3474], ["H", 0.1667, 0.1667, 0.3474], ["H", 0.3333, 0.5, 0.3474], ["H", 0.5, 0.8333, 0.3474], ["H", 0.5, 0.3333, 0.3474], ["H", 0.6667, 0.6667, 0.3474], ["H", 0.8333, 0.0, 0.3474], ["H", 0.6667, 0.1667, 0.3474], ["H", 0.8333, 0.5, 0.3474], ["H", 0.0, 0.8333, 0.3474], ["H", 0.0, 0.3333, 0.3474], ["Si", 0.0047, 0.5041, 0.9986], ["Si", 0.165, 0.8358, 0.0003], ["Si", 0.0013, 0.9962, 0.0006], ["Si", 0.1752, 0.3354, 0.9998], ["Si", 0.3355, 0.6691, 0.0012], ["Si", 0.3365, 0.1674, 0.0103], ["Si", 0.5034, 0.5053, 0.9997], ["Si", 0.6672, 0.8326, 0.0001], ["Si", 0.5001, 0.0013, 0.0005], ["Si", 0.6694, 0.3326, 0.0009], ["Si", 0.8316, 0.6629, 0.9983], ["Si", 0.8388, 0.1694, 0.9959], ["C", 0.1686, 0.6702, 0.0141], ["C", 0.3344, 0.9998, 0.0157], ["C", 0.1678, 0.1656, 0.0149], ["C", 0.3369, 0.5019, 0.0144], ["C", 0.5025, 0.8363, 0.0144], ["C", 0.503, 0.3367, 0.0144], ["C", 0.6689, 0.6675, 0.0142], ["C", 0.8358, 0.0018, 0.0128], ["C", 0.6701, 0.1665, 0.0132], ["C", 0.8353, 0.4995, 0.0136], ["C", 0.9973, 0.8296, 0.0141], ["C", 0.0048, 0.3345, 0.0123], ["Si", 0.1662, 0.6668, 0.0556], ["Si", 0.3333, 0.9989, 0.0574], ["Si", 0.1658, 0.1663, 0.0572], ["Si", 0.3339, 0.5009, 0.0559], ["Si", 0.501, 0.8341, 0.0559], ["Si", 0.5012, 0.335, 0.057], ["Si", 0.6672, 0.6672, 0.0556], ["Si", 0.8332, 0.0002, 0.0551], ["Si", 0.6687, 0.1665, 0.0553], ["Si", 0.8344, 0.5001, 0.0554], ["Si", 0.998, 0.8312, 0.0557], ["Si", 0.0004, 0.3336, 0.0547], ["C", 0.1667, 0.5, 0.0698], ["C", 0.3333, 0.8333, 0.0698], ["C", 0.1667, 1.0, 0.0698], ["C", 0.3333, 0.3333, 0.0698], ["C", 0.5, 0.6667, 0.0698], ["C", 0.5, 0.1667, 0.0698], ["C", 0.6667, 0.5, 0.0698], ["C", 0.8333, 0.8333, 0.0698], ["C", 0.6667, 1.0, 0.0698], ["C", 0.8333, 0.3333, 0.0698], ["C", 0.0, 0.6667, 0.0698], ["C", 0.0, 0.1667, 0.0698], ["Si", 0.1667, 0.5, 0.1119], ["Si", 0.3333, 0.8333, 0.1119], ["Si", 0.1667, 1.0, 0.1119], ["Si", 0.3333, 0.3333, 0.1119], ["Si", 0.5, 0.6667, 0.1119], ["Si", 0.5, 0.1667, 0.1119], ["Si", 0.6667, 0.5, 0.1119], ["Si", 0.8333, 0.8333, 0.1119], ["Si", 0.6667, 1.0, 0.1119], ["Si", 0.8333, 0.3333, 0.1119], ["Si", 0.0, 0.6667, 0.1119], ["Si", 0.0, 0.1667, 0.1119], ["C", 0.1667, 0.6667, 0.1259], ["C", 0.3333, 0.0, 0.1259], ["C", 0.1667, 0.1667, 0.1259], ["C", 0.3333, 0.5, 0.1259], ["C", 0.5, 0.8333, 0.1259], ["C", 0.5, 0.3333, 0.1259], ["C", 0.6667, 0.6667, 0.1259], ["C", 0.8333, 0.0, 0.1259], ["C", 0.6667, 0.1667, 0.1259], ["C", 0.8333, 0.5, 0.1259], ["C", 0.0, 0.8333, 0.1259], ["C", 0.0, 0.3333, 0.1259], ["Si", 0.1667, 0.6667, 0.1679], ["Si", 0.3333, 0.0, 0.1679], ["Si", 0.1667, 0.1667, 0.1679], ["Si", 0.3333, 0.5, 0.1679], ["Si", 0.5, 0.8333, 0.1679], ["Si", 0.5, 0.3333, 0.1679], ["Si", 0.6667, 0.6667, 0.1679], ["Si", 0.8333, 0.0, 0.1679], ["Si", 0.6667, 0.1667, 0.1679], ["Si", 0.8333, 0.5, 0.1679], ["Si", 0.0, 0.8333, 0.1679], ["Si", 0.0, 0.3333, 0.1679], ["C", 1.0, 0.5, 0.1818], ["C", 0.1667, 0.8333, 0.1818], ["C", 0.0, 0.0, 0.1818], ["C", 0.1667, 0.3333, 0.1818], ["C", 0.3333, 0.6667, 0.1818], ["C", 0.3333, 0.1667, 0.1818], ["C", 0.5, 0.5, 0.1818], ["C", 0.6667, 0.8333, 0.1818], ["C", 0.5, 1.0, 0.1818], ["C", 0.6667, 0.3333, 0.1818], ["C", 0.8333, 0.6667, 0.1818], ["C", 0.8333, 0.1667, 0.1818], ["Si", 1.0, 0.5, 0.2238], ["Si", 0.1667, 0.8333, 0.2238], ["Si", 0.0, 0.0, 0.2238], ["Si", 0.1667, 0.3333, 0.2238], ["Si", 0.3333, 0.6667, 0.2238], ["Si", 0.3333, 0.1667, 0.2238], ["Si", 0.5, 0.5, 0.2238], ["Si", 0.6667, 0.8333, 0.2238], ["Si", 0.5, 1.0, 0.2238], ["Si", 0.6667, 0.3333, 0.2238], ["Si", 0.8333, 0.6667, 0.2238], ["Si", 0.8333, 0.1667, 0.2238], ["C", 0.1667, 0.6667, 0.2379], ["C", 0.3333, 0.0, 0.2379], ["C", 0.1667, 0.1667, 0.2379], ["C", 0.3333, 0.5, 0.2379], ["C", 0.5, 0.8333, 0.2379], ["C", 0.5, 0.3333, 0.2379], ["C", 0.6667, 0.6667, 0.2379], ["C", 0.8333, 0.0, 0.2379], ["C", 0.6667, 0.1667, 0.2379], ["C", 0.8333, 0.5, 0.2379], ["C", 0.0, 0.8333, 0.2379], ["C", 0.0, 0.3333, 0.2379], ["H", 0.1667, 0.6667, 0.2616], ["H", 0.3333, 0.0, 0.2616], ["H", 0.1667, 0.1667, 0.2616], ["H", 0.3333, 0.5, 0.2616], ["H", 0.5, 0.8333, 0.2616], ["H", 0.5, 0.3333, 0.2616], ["H", 0.6667, 0.6667, 0.2616], ["H", 0.8333, 0.0, 0.2616], ["H", 0.6667, 0.1667, 0.2616], ["H", 0.8333, 0.5, 0.2616], ["H", 0.0, 0.8333, 0.2616], ["H", 0.0, 0.3333, 0.2616], ["O", 0.8254, 0.8058, 0.7018], ["O", 0.4444, 0.27, 0.7816], ["Sm", 0.6637, 0.5141, 0.7953], ["Sm", 0.9014, 0.4177, 0.7369], ["O", 0.0767, 0.164, 0.9129], ["O", 0.479, 0.0046, 0.9647], ["Sm", 0.2358, 0.1329, 0.937], ["O", 0.3065, 0.7358, 0.7061], ["O", 0.6612, 0.867, 0.6451], ["O", 0.0193, 0.0035, 0.9649], ["O", 0.5569, 0.9194, 0.9127], ["O", 0.8134, 0.9479, 0.8837], ["O", 0.6406, 0.2856, 0.6434], ["O", 0.6519, 0.3268, 0.9649], ["Sm", 0.4955, 0.6641, 0.9307], ["Sm", 0.0723, 0.3866, 0.933], ["Sm", 0.8482, 0.9796, 0.9338], ["O", 0.4576, 0.7942, 0.7537], ["O", 0.4726, 0.5563, 0.7815], ["O", 0.0716, 0.6391, 0.7558], ["O", 0.8757, 0.4188, 0.7916], ["Sm", 0.0487, 0.9578, 0.8025], ["Sm", 0.6498, 0.1606, 0.9324], ["O", 0.6934, 0.479, 0.8446], ["Zr", 0.9871, 0.8439, 0.6711], ["O", 0.343, 0.6728, 0.9655], ["Sm", 0.0083, 0.155, 0.8654], ["O", 0.9982, 0.4915, 0.6438], ["N", 0.1544, 0.8171, 0.6502], ["Sm", 0.4635, 0.7513, 0.8038], ["Sm", 0.2924, 0.3551, 0.672], ["O", 0.2634, 0.9769, 0.9063], ["N", 0.4237, 0.1245, 0.8453], ["Sm", 0.62, 0.9556, 0.8641], ["N", 0.8971, 0.7129, 0.7972], ["Sm", 0.8006, 0.7397, 0.8601], ["O", 0.0157, 0.5138, 0.9629], ["O", 0.0125, 0.0106, 0.6459], ["Sm", 0.2236, 0.5587, 0.8611], ["O", 0.2256, 0.5616, 0.8072], ["Sm", 0.4804, 0.3368, 0.8696], ["N", 0.7428, 0.3804, 0.9038], ["Sm", 0.2617, 0.3657, 0.8006], ["Sm", 0.0466, 0.1499, 0.727], ["N", 0.8412, 0.1715, 0.9572], ["O", 0.6475, 0.7851, 0.8343], ["Sm", 0.3191, 0.556, 0.7357], ["O", 0.8071, 0.1318, 0.725], ["O", 0.4544, 0.3191, 0.9189], ["Sm", 0.8034, 0.4806, 0.6661], ["O", 0.3003, 0.3834, 0.8508], ["O", 0.856, 0.184, 0.6445], ["Sm", 0.686, 0.1249, 0.6763], ["Sm", 0.5042, 0.3053, 0.7308], ["O", 0.3835, 0.8022, 0.8497], ["N", 0.2392, 0.9037, 0.7969], ["O", 0.0387, 0.1687, 0.8139], ["O", 0.817, 0.6458, 0.9622], ["O", 0.6594, 0.6256, 0.903], ["O", 0.2786, 0.608, 0.9096], ["Sm", 0.2285, 0.901, 0.8594], ["O", 0.1492, 0.4384, 0.6956], ["O", 0.032, 0.9361, 0.8527], ["Zr", 0.6082, 0.0042, 0.7461], ["O", 0.1775, 0.865, 0.9652], ["N", 0.8143, 0.6838, 0.6474], ["O", 0.3199, 0.6367, 0.6454], ["N", 0.6042, 0.0448, 0.7898], ["O", 0.3245, 0.1817, 0.6443], ["O", 0.7096, 0.3213, 0.7029], ["Zr", 0.6722, 0.4841, 0.9334], ["O", 0.9756, 0.9704, 0.7568], ["Zr", 0.8524, 0.4042, 0.8657], ["O", 0.5023, 0.4952, 0.6444], ["Sm", 0.263, 0.8551, 0.7445], ["O", 0.464, 0.5138, 0.7066], ["Sm", 0.8493, 0.2036, 0.8025], ["O", 0.6635, 0.8264, 0.9639], ["O", 0.127, 0.3424, 0.7566], ["O", 0.7313, 0.5, 0.7476], ["Sm", 0.9103, 0.7388, 0.7417], ["Sm", 0.622, 0.6919, 0.6751], ["O", 0.1974, 0.3246, 0.9644], ["Zr", 0.1636, 0.6248, 0.6758], ["N", 0.0328, 0.6142, 0.85], ["Sm", 0.3255, 0.0306, 0.6796], ["O", 0.022, 0.3754, 0.8834], ["O", 0.5145, 0.5088, 0.9636], ["N", 0.2769, 0.2029, 0.7066], ["N", 0.4802, 0.0616, 0.7245], ["Sm", 0.306, 0.8227, 0.9332], ["O", 0.1191, 0.887, 0.7094], ["Zr", 0.4386, 0.0947, 0.8028], ["Zr", 0.0365, 0.6275, 0.8037], ["O", 0.978, 0.594, 0.6995], ["O", 0.4868, 0.9986, 0.6471], ["N", 0.7976, 0.1949, 0.8496]]}, "definitions": "The barrier for holes is the channel's valence edge less the insulator's, and that for electrons is the insulator's conduction edge less the channel's. By our own rule, the glass's valence edge passes over one filled level for every 20 anions, which in oxides usually puts it 0.2 to 0.7 eV under the highest, and with nitrogen can put it further. Its conduction edge passes over up to as many empty levels that are spread over fewer than ten atoms.", "run_times": ["r²SCAN and HSE06 on the channel's crystal in our DFT code (8 atoms): 8 s on 16 vCPUs (Intel Xeon).", "melt, quench and vibrations of the glass with PET-MAD, 6 runs (98 atoms): 1,745 to 1,805 s each on 4 vCPUs (AMD EPYC).", "r²SCAN relaxation of the glass in our DFT code, 6 runs (98 atoms): 233 to 670 s each on 16 vCPUs (Intel Xeon).", "levels of the glass in our DFT code, once with HSE06 and twice with dielectric-dependent PBE0, 6 runs (98 atoms): 422 to 755 s each on 16 vCPUs (Intel Xeon).", "melt and quench of the insulator on the channel with PET-MAD, 10 runs (265 atoms): 437 to 1,484 s each on 16 vCPUs (AMD EPYC, Intel Xeon).", "r²SCAN relaxation of the stack in our DFT code, 10 runs (361 atoms): 215 to 833 s each on 16 vCPUs (Intel Xeon)."]}